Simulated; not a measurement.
{"formula": "RuO2", "space_group": "Pbcn", "property": "optical response and colour of a metal", "method": {"name": "r²SCAN", "program": "dft", "known_error": "In our tests on 21 metals, its reflectance near 633 nm missed the measured one by 4 percentage points in the median, but by 19 to 28 in copper, TiN and AuAl₂, and in an earlier test by 38 in VN."}, "notes": ["The spectrum is that of independent particles, without local fields or spin–orbit coupling. The free electrons' damping isn't calculated, but taken as 0.1 eV. The transitions between bands are smeared by 0.1 eV, and their lifetimes, which would smooth peaks and dips, are left out.", "A reflectance is a flat surface's at normal incidence, and the colour is that of its mirror reflection in daylight. They and ε are means over polarisations. The film is free-standing and has that mean ε, and the sunlight is AM1.5G. The sphere is far smaller than the wavelength, and a value for a range is a mean over photon energy. The dip is the lowest clear local minimum from 390 to 750 nm, and its place is only rough.", "These are the figures of the magnetic order that is given, and can change much with that order. The plasma energy and colour can be far off if the moments are false.", "The remaining notes are on the crystal's structure and ground state.", "Without a U, r²SCAN can turn an insulating oxide or halide with moments into a metal.", "r²SCAN can give a metal moments that are too large, or that the real one lacks, and can choose the wrong order."], "caution": "Some of these results are doubtful; see the notes after them.", "values": {"unscreened_plasma_energy_of_free_electrons_eV": null, "polarisation_of_plasmon_and_onset": "none, as they are those of the mean ε", "lowest_plasmon_eV": null, "interband_onset_eV": null, "reflectance_percent": {"450 nm": 25, "550 nm": 31, "633 nm": 51, "650 nm": 54}, "permittivity_at_633_nm": {"ε1": -3.8, "ε2": 7.5}, "dip_in_reflectance": {"wavelength_nm": 420, "reflectance_percent": 23}, "interband_ε2": {"0.5 eV": 44, "0.75 eV": 36, "1 eV": 26, "1.25 eV": 26, "1.5 eV": 24, "2 eV": 7.0, "3 eV": 4.8, "5 eV": 5.5}, "plasmonic_quality_−ε1/ε2_at_633_nm": 0.51, "colour_CIELAB": {"L*": 65, "a*": 16, "b*": 14, "C*": 22}, "sunlight_absorbed_by_an_opaque_piece_percent": 52, "daylight_through_a_10_nm_film_percent": 58, "width_of_hyperbolic_range_eV": 0.0, "absorption_of_a_small_sphere_in_water_um2_per_um3": {"400 to 700 nm": 25, "700 to 1350 nm": 6.6}, "mean_interband_ε2_from_800_to_2500_nm": 30}, "structure": {"cell": {"a": 4.349, "b": 5.575, "c": 5.119}, "sites": [["Ru", "4c", 0, 0.1442, 0.25], ["O", "8d", 0.2375, 0.1155, 0.5819]], "relaxed_in": "r²SCAN", "starting_structure": "a calculated one from the Open Quantum Materials Database"}, "ground_state": {"method": "r²SCAN", "program": "dft", "energy_above_hull_meV_per_atom": 49, "magnetic_order": "antiferromagnetic"}, "notes_on_the_results": {"notes": ["In this method it is a semimetal, whose few free carriers depend on how the Fermi level is smeared. Their plasma energy comes out about 0.8 eV (1.2 along a, 0.6 along b and 0.4 along c), which is too rough to count as a value, and the plasmon gets none either.", "Up to 8 eV, the mean ε₂ of the transitions between bands has local peaks of 7.7 at 4.0 eV and 7.5 at 7.2 eV. It is already over 1 at 0.3 eV, the lowest energy that is looked at, so no onset is given.", "At 633 nm, depending on the polarisation, it reflects 48% along a, 51% along b and 55% along c, a contrast of 7 points.", "Between 0.5 and 5 eV, a small sphere of it in water absorbs with its most prominent peak at 2.20 eV, where its cross-section for each volume is 36 μm² per μm³ and ε is −1.2 + 4.2i for the polarisation that absorbs most. The sphere's plasmon needs ε₁ near −3.5 and a small ε₂.", "From 0.3 eV, the lowest energy that is looked at, to 1.15 eV, ε₁ is negative for one polarisation and positive for another, and that is the widest of several such stretches. But to count as hyperbolic it has to be larger in size than ε₂ in both, and no such range is 0.05 eV wide. Within that stretch it comes nearest at 0.60 eV, where ε is −22 + 42i along a, 28 + 38i along b and 29 + 36i along c.", "The remaining notes are on the crystal's structure and ground state.", "The crystal lies 49 meV per atom above another structure of this formula, a measured one (COD 9007541) in space group P4_2/mnm.", "The ground state leaves out spin–orbit coupling, which is strong on Ru, and can change or remove the moments, and with them the order and any gap."]}, "run_times": {"this_property": ["r²SCAN single point with independent-particle optics (12 atoms, 672 k-points, 336-point k-mesh for the optics, 118 bands, k·p interpolation between the k-points, spin-polarised): 67 s on 16 vCPUs (AMD EPYC)."]}}